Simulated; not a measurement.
{"material": "amorphous La₄₉Al₂₈Zr₂₃ oxide", "family": "amorphous high-κ oxides", "design": {"base": "La", "second": "Al", "second_percent": 28, "third": "Zr", "third_percent": 23, "fourth": null, "fourth_percent": 0, "nitrogen": 0}, "nominal_atomic_percent": {"Al": 10.71, "La": 18.74, "O": 61.76, "Zr": 8.8}, "method": "One cell of this glass, which learned potentials quenched from the melt and DFT then relaxed. One cell's values scatter about the glass's. Springs kept the hot anions from pairing. So fast a quench leaves more disorder than a real glass has, and the composition may really crystallise or unmix. VASP then calculated the cells in r²SCAN+rVV10 at one k-point, without spin. A cell counts as relaxed if no force is over 0.15 eV/Å. A learned potential proposes how the ions follow a strain or a field, and directions in which it slides are pinned. That can leave one cell's modulus a fifth too high. The moduli are Voigt's averages, an upper bound. Neighbours are counted within 1.32 times the cation's usual distance to its three nearest anions, and their means are over the cations. The mean bond length averages each kind of bond's median. The formation energy is from the elements' crystals and molecules, whose runs had their own cutoff and k-meshes, with no correction. The electrons' responses are plain r²SCAN's. The spectrum is of independent electrons on a finer mesh, with the empty bands raised by HSE06's shift. Tauc's line is fitted where α is 30,000 to 200,000 per cm, and no gap is given where it ends well below the cells' lowest transitions. The index is at 633 nm, from ε∞ in a finite field, with that spectrum's dispersion.", "check_against_measurements": {"summary": "Against measurements on dense films and bulk glasses of oxides and oxynitrides, this method's mean error, and its root-mean-square error in a change, were: density 1% low and 5% (45 cases); Young's modulus 18% low and 21% (29 cases); index 1% high and 3% (34 cases); dielectric constant κ 3% low and 37% (76 cases); Tauc gap 13% low and 23% (31 cases, and 1 with no value). Over amorphous materials of all sorts, they were 1% high and 2% for 50 bond lengths, and 1% high and 13% for 53 coordination numbers. No formation energy or thermal conductivity was compared.", "properties": {"density": {"bar": "met", "least_change_taken_as_resolved": "12%"}, "Young's modulus": {"bar": "missed, with an error in a change of 21% (23% among films), against a bar of 11% and 64% for predicting no change", "least_change_taken_as_resolved": "26%"}, "refractive index": {"bar": "missed, with an error in a change of 4.1% among films, against a bar of 3.5% and 19% for predicting no change", "least_change_taken_as_resolved": "7%"}, "dielectric constant κ": {"bar": "missed, with an error in a change of 37% (45% among films), against a bar of 15% and 90% for predicting no change", "least_change_taken_as_resolved": "57%"}, "Tauc gap": {"bar": "missed, with an error in a change of 23%, against a bar of 9% and 39% for predicting no change", "least_change_taken_as_resolved": "26%"}, "mean bond length": {"bar": "missed, with an error in a change of 2.7% among films, against a bar of 2% and 22% for predicting no change", "least_change_taken_as_resolved": "4%"}, "mean coordination number": {"bar": "missed, with an error in a change of 13% (15% among films), against a bar of 10% and 69% for predicting no change", "least_change_taken_as_resolved": "17%"}}}, "known_limit": "In the comparison with measurements, five of nine films with much La or Zr had a calculated κ of 1.6 to 1.8 times the measured one, though two of LaLuO₃ had a third too little. So a rise in κ that comes from adding either may not be real.", "atoms_in_the_cell": {"Al": 11, "La": 19, "O": 63, "Zr": 9}, "density_g_per_cm3": 5.473, "youngs_modulus_gpa": 99.031, "mean_coordination": 6.128, "mean_bond_length_angstrom": 2.26, "formation_energy_ev_per_atom": -3.595, "static_dielectric_constant": 22.003, "refractive_index": 2.011, "tauc_gap_ev": 5.336, "bulk_modulus_gpa": 95.725, "shear_modulus_gpa": 37.298, "electronic_dielectric_constant": 3.929, "hse06_gap_between_levels_at_gamma_ev": 5.409, "failures": [], "structure_from_the_learned_potential": {"cubic_cell_side_angstrom": 11.33, "positions_angstrom": {"Al": [[5.52, 9.45, 5.017], [1.219, 9.153, 8.084], [6.866, 4.167, 7.126], [2.113, 1.177, 4.842], [6.801, 4.932, 10.07], [11.134, 0.039, 8.59], [10.412, 8.602, 6.507], [1.618, 5.227, 0.951], [2.354, 8.909, 5.039], [0.956, 7.263, 10.277], [1.503, 10.31, 2.698]], "La": [[3.7, 11.201, 7.833], [0.992, 4.421, 4.225], [4.348, 2.648, 10.425], [4.643, 6.465, 5.437], [10.06, 3.239, 6.366], [10.784, 7.921, 2.268], [9.885, 0.78, 1.25], [9.458, 6.25, 8.995], [4.883, 0.635, 2.494], [3.599, 7.99, 1.936], [6.744, 1.171, 5.872], [1.676, 2.114, 1.598], [8.345, 1.842, 9.386], [6.84, 6.373, 1.562], [0.589, 3.321, 9.373], [5.832, 10.04, 10.683], [7.325, 9.375, 7.583], [10.243, 0.026, 4.884], [8.55, 6.672, 4.892]], "O": [[5.8, 2.373, 3.899], [1.014, 0.786, 11.179], [8.215, 8.59, 9.725], [8.984, 7.723, 7.019], [3.24, 1.467, 6.184], [1.613, 8.585, 3.354], [10.145, 2.888, 11.047], [8.467, 2.633, 1.811], [5.405, 5.907, 10.651], [0.263, 0.255, 2.706], [9.254, 9.65, 1.046], [6.133, 4.284, 2.219], [2.879, 2.563, 8.673], [7.87, 2.713, 7.318], [1.888, 3.841, 11.243], [2.29, 7.723, 8.897], [7.153, 5.368, 8.387], [2.127, 6.725, 0.209], [9.876, 4.171, 8.442], [5.402, 10.509, 6.396], [8.321, 7.889, 2.827], [6.754, 11.235, 1.129], [3.586, 4.333, 4.983], [10.379, 8.781, 4.788], [3.758, 8.74, 10.942], [10.926, 10.087, 7.366], [5.289, 8.482, 8.69], [0.584, 2.02, 5.134], [0.023, 5.618, 1.686], [2.955, 2.03, 3.55], [6.533, 3.208, 10.116], [2.39, 9.462, 6.758], [10.475, 5.301, 5.189], [2.956, 10.747, 1.699], [8.632, 2.212, 4.728], [6.703, 0.101, 8.961], [7.119, 4.804, 5.466], [10.727, 1.612, 8.038], [5.939, 8.613, 1.491], [1.56, 10.921, 8.808], [8.62, 5.12, 2.804], [10.577, 7.325, 11.041], [6.497, 8.065, 5.496], [2.495, 4.683, 2.378], [0.555, 9.031, 9.849], [8.854, 11.133, 3.144], [0.832, 9.491, 1.089], [5.316, 3.342, 7.197], [3.69, 5.758, 7.826], [11.082, 3.125, 2.402], [4.694, 6.185, 3.09], [6.208, 10.501, 3.817], [1.414, 4.281, 6.889], [2.275, 7.015, 5.571], [2.021, 10.768, 4.46], [8.209, 5.339, 11.108], [4.049, 8.72, 4.444], [3.888, 0.178, 10.369], [4.168, 2.577, 1.365], [9.952, 11.17, 9.925], [0.28, 7.702, 7.383], [8.369, 10.983, 6.252], [0.622, 5.796, 9.271]], "Zr": [[3.377, 3.377, 6.884], [4.333, 3.928, 3.036], [2.042, 10.467, 10.975], [9.845, 9.215, 10.577], [4.165, 7.197, 9.548], [7.594, 3.399, 3.426], [9.782, 4.174, 1.247], [1.718, 6.233, 7.392], [7.562, 9.789, 2.416]]}}, "structure_relaxed_by_dft": {"cubic_cell_side_angstrom": 11.307, "positions_angstrom": {"Al": [[5.495, 9.429, 4.994], [1.225, 9.127, 8.071], [6.837, 4.17, 7.111], [2.127, 1.149, 4.832], [6.785, 4.932, 10.047], [11.122, 0.028, 8.581], [10.402, 8.582, 6.488], [1.617, 5.218, 0.952], [2.33, 8.873, 5.03], [0.955, 7.248, 10.265], [1.486, 10.275, 2.694]], "La": [[3.728, 11.157, 7.847], [0.99, 4.455, 4.206], [4.342, 2.657, 10.391], [4.625, 6.45, 5.436], [10.052, 3.222, 6.349], [10.76, 7.896, 2.282], [9.859, 0.785, 1.249], [9.441, 6.239, 8.973], [4.892, 0.643, 2.438], [3.596, 7.961, 1.935], [6.72, 1.165, 5.854], [1.687, 2.096, 1.593], [8.338, 1.85, 9.338], [6.822, 6.361, 1.551], [0.588, 3.297, 9.358], [5.816, 10.02, 10.662], [7.309, 9.352, 7.569], [10.241, 0.032, 4.874], [8.511, 6.671, 4.892]], "O": [[5.797, 2.363, 3.882], [0.998, 0.785, 11.143], [8.178, 8.582, 9.721], [8.971, 7.712, 7.001], [3.26, 1.423, 6.171], [1.604, 8.546, 3.338], [10.098, 2.886, 11.008], [8.458, 2.639, 1.81], [5.381, 5.89, 10.629], [0.258, 0.25, 2.703], [9.238, 9.624, 1.061], [6.138, 4.276, 2.206], [2.866, 2.536, 8.654], [7.845, 2.722, 7.283], [1.893, 3.838, 11.219], [2.276, 7.704, 8.883], [7.133, 5.377, 8.364], [2.126, 6.721, 0.221], [9.837, 4.152, 8.427], [5.395, 10.487, 6.374], [8.294, 7.875, 2.834], [6.781, 11.22, 1.104], [3.575, 4.308, 4.974], [10.375, 8.763, 4.766], [3.729, 8.745, 10.91], [10.918, 10.064, 7.346], [5.265, 8.497, 8.667], [0.611, 2.014, 5.13], [0.031, 5.617, 1.702], [2.973, 1.996, 3.539], [6.534, 3.208, 10.088], [2.4, 9.421, 6.75], [10.443, 5.307, 5.199], [2.94, 10.73, 1.713], [8.632, 2.209, 4.712], [6.644, 0.118, 8.907], [7.081, 4.804, 5.445], [10.72, 1.598, 8.019], [5.914, 8.605, 1.486], [1.573, 10.885, 8.793], [8.617, 5.124, 2.796], [10.549, 7.298, 11.012], [6.47, 8.046, 5.489], [2.5, 4.687, 2.374], [0.555, 9.013, 9.838], [8.833, 11.11, 3.155], [0.82, 9.472, 1.089], [5.291, 3.348, 7.197], [3.695, 5.772, 7.802], [11.078, 3.128, 2.38], [4.698, 6.169, 3.092], [6.181, 10.493, 3.804], [1.411, 4.263, 6.885], [2.243, 6.979, 5.544], [1.977, 10.718, 4.463], [8.193, 5.339, 11.081], [4.024, 8.693, 4.433], [3.893, 0.203, 10.393], [4.164, 2.6, 1.353], [9.918, 11.136, 9.897], [0.271, 7.679, 7.385], [8.362, 10.967, 6.264], [0.624, 5.775, 9.264]], "Zr": [[3.354, 3.338, 6.859], [4.334, 3.921, 3.032], [2.043, 10.437, 10.959], [9.824, 9.19, 10.569], [4.157, 7.185, 9.518], [7.588, 3.404, 3.428], [9.753, 4.178, 1.236], [1.711, 6.214, 7.386], [7.551, 9.77, 2.411]]}}, "run_times": ["melt and quench on the learned potential PET-MAD-S 1.6 (with VASP's single points, to correct its pressure), 6 runs (102 atoms): 8,318 to 8,882 s each on 4 vCPUs (AMD EPYC).", "r²SCAN+rVV10 relaxation in VASP, 6 runs (102 atoms): 332 to 1,400 s each on 16 vCPUs (AMD EPYC, Intel Xeon).", "r²SCAN response to a field in VASP, 4 runs (102 atoms): 1,962 to 3,573 s each on 16 vCPUs (AMD EPYC, Intel Xeon).", "r²SCAN+rVV10 force constants in VASP, 4 runs (102 atoms): 772 to 1,973 s each on 16 vCPUs (AMD EPYC, Intel Xeon).", "r²SCAN+rVV10 elastic constants in VASP, 6 runs (102 atoms): 1,376 to 2,970 s each on 16 vCPUs (AMD EPYC, Intel Xeon).", "HSE06 levels in VASP, 4 runs (102 atoms): 460 to 773 s each on 16 vCPUs (AMD EPYC).", "r²SCAN optical spectrum in VASP, 4 runs (102 atoms): 865 to 1,169 s each on 16 vCPUs (Intel Xeon)."]}